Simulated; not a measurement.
{"formula": "Bi3NF6", "space_group": "Pbcm", "property": "band gap under pressure", "method": {"name": "r²SCAN, from cells of slightly less and more volume with the shape and atoms relaxed, at 0 K", "program": "dft", "known_error": "In our tests of r²SCAN on nine mostly stiff crystals without moments, the gap's dE/d ln V was on average 1.0 eV from the measured one and its dE/dP 7 meV per GPa, though a soft crystal's error per GPa can be many times that."}, "notes": ["The slopes leave out spin–orbit coupling, which can change them.", "The remaining notes are on the crystal's structure and ground state.", "Without spin–orbit coupling, the gap in r²SCAN of a compound of Pb, Bi or Po can be far wider than the real one, as it is in PbTe and Bi₂Te₃.", "With spin–orbit coupling a gap in r²SCAN is usually too narrow, so it needn't be nearer the real one than the gap without."], "caution": "The crystal's structure or ground state is in some doubt; see the notes after the results.", "values": {"gap_slope_with_pressure_meV_per_GPa": -44.6, "gap_slope_with_log_volume_eV": 2.88, "least_direct_gap_slope_with_log_volume_eV": 2.82, "hydrostatic_bulk_modulus_GPa": 64.6}, "structure": {"cell": {"a": 5.791, "b": 5.712, "c": 18.61}, "sites": [["Bi", "4d", 0.2187, 0.0293, 0.25], ["Bi", "8e", 0.2968, 0.0098, 0.5685], ["N", "4c", 0.5133, 0.25, 0], ["F", "4c", 0.0087, 0.25, 0], ["F", "4d", 0.3908, 0.3795, 0.25], ["F", "8e", 0.028, 0.736, 0.1784], ["F", "8e", 0.3742, 0.047, 0.1281]], "relaxed_in": "r²SCAN", "starting_structure": "a calculated one from the Materials Project"}, "ground_state": {"method": "r²SCAN", "program": "dft", "energy_above_hull_meV_per_atom": 66, "band_gap_eV": 3.26, "band_gap_with_spin_orbit_eV": 2.94, "magnetic_order": "none"}, "notes_on_the_results": {"notes": ["With 2% less and more volume (steps of 0.02 in ln V), and the shape and atoms relaxed, the pressure changes by +1.39 and −1.19 GPa, which is a bulk modulus of 64.6 GPa. Each 1% of volume changes a by 0.29%, b by 0.30% and c by 0.41%.", "The r²SCAN gap changes by −55 meV when squeezed and by +60 meV when stretched, so dE/d ln V is 2.88 eV and dE/dP is −44.6 meV per GPa.", "The least direct gap changes by −54 meV when squeezed and by +58 meV when stretched, so its dE/d ln V is 2.82 eV and its dE/dP is −43.6 meV per GPa.", "The remaining notes are on the crystal's structure and ground state.", "The ground state's band edges weren't searched for again with spin–orbit coupling, so its gap with that may be too wide."]}, "run_times": {"this_property": ["r²SCAN relaxation in a fixed cell, 6 runs (40 atoms, 80 k-points): from 30 s (1 step) to 81 s (6 steps) on 16 vCPUs (AMD EPYC), summing to 5.8 min.", "r²SCAN single point with band energies, 3 runs (40 atoms, bands at 25 k-points): from 10 s (18 k-points) to 19 s (16 k-points) on 16 vCPUs (AMD EPYC), summing to 47 s.", "Together these used 1.8 vCPU-hours."]}}